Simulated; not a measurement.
{"formula": "PtC10N2H8Cl4", "space_group": "P-1", "property": "spin–orbit splittings at the band edges", "method": {"name": "r²SCAN with spin–orbit coupling", "program": "dft", "known_error": "In our tests on 11 semiconductors with no atom heavier than tellurium, r²SCAN's split-off energies were typically 5% under the measured ones (in Carrier and Wei, arXiv:cond-mat/0403409), while its gaps are usually too narrow, and its spin splittings have had only one test against measurement (Sakano et al., arXiv:1205.3005)."}, "notes": ["The bands, and so the gap, were made self-consistent with spin–orbit coupling, with no atom moved.", "The crystal has an inversion, which with time reversal keeps every level twofold, so no band's spins are split.", "Coordinates of k are in the reciprocal axes of the conventional cell.", "The remaining notes are on the crystal's structure and ground state.", "In a crystal of molecules, the gap in r²SCAN+rVV10 was typically 35 to 45% narrower than by G₀W₀ in our tests.", "With spin–orbit coupling a gap in r²SCAN+rVV10 is usually too narrow, so it needn't be nearer the real one than the gap without."], "values": {"r²SCAN_gap_without_the_coupling_eV": 2.63, "r²SCAN_gap_with_the_coupling_eV": 2.43, "valence_top_at": "zone-boundary point k = (0, 0.5, 0)", "conduction_bottom_at": "zone-boundary point k = (0, 0.5, 0.5)", "valence_spin_splitting_meV": 0, "valence_spin_splitting_coefficient_α_eV_Å": 0, "conduction_spin_splitting_meV": 0, "conduction_spin_splitting_coefficient_α_eV_Å": 0}, "structure": {"cell": {"a": 5.307, "b": 6.919, "c": 9.324, "alpha": 74.9, "beta": 85.07, "gamma": 83.18}, "sites": [["N", "2i", 0.2635, 0.9063, 0.8579], ["H", "2i", 0.0804, 0.6552, 0.865], ["H", "2i", 0.204, 0.9533, 0.3433], ["H", "2i", 0.3783, 0.5402, 0.6784], ["H", "2i", 0.4752, 0.1454, 0.8396], ["Pt", "1a", 0, 0, 0], ["C", "2i", 0.2391, 0.7386, 0.8147], ["C", "2i", 0.3601, 0.0436, 0.301], ["C", "2i", 0.3912, 0.2129, 0.3483], ["C", "2i", 0.407, 0.6745, 0.7111], ["C", "2i", 0.4619, 0.012, 0.802], ["Cl", "2i", 0.0611, 0.6908, 0.168], ["Cl", "2i", 0.1828, 0.2821, 0.4823]], "relaxed_in": "r²SCAN+rVV10", "starting_structure": "a measured one from the Crystallography Open Database"}, "ground_state": {"method": "r²SCAN+rVV10", "program": "dft", "energy_above_hull_meV_per_atom": 276, "magnetic_order": "none"}, "notes_on_the_results": {"notes": ["Without the coupling, the valence edge at the zone-boundary point k = (0, 0.5, 0) has three levels within 538 meV. With it, the second pair of levels there lies 452 meV lower than the first, and the third 845 meV lower. The closest fit to one threefold level has a split-off energy of 499 meV. That doesn't count as a value, since levels so far apart may be unrelated, and fit by chance.", "Without the coupling, the conduction edge isn't a threefold level that lies clear of the other bands, so it gets no split-off energy."]}, "run_times": {"this_property": ["r²SCAN single point (25 atoms, 32 k-points): 16 s on 4 vCPUs (Intel Xeon).", "r²SCAN single point (25 atoms, 140 k-points): 15 s on 16 vCPUs (Intel Xeon).", "r²SCAN single point with band energies, 3 runs (25 atoms, 32 k-points): from 8 s (bands at 59 k-points) to 18 s (bands at 132 k-points) on 16 vCPUs, summing to 34 s.", "r²SCAN+SOC single point with band energies (25 atoms, 32 k-points, with a search for the band edges over many further k-points): 25 s on 16 vCPUs (Intel Xeon).", "Together these used 21 vCPU-minutes."]}}